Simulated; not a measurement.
{"formula": "Mg(VO)2(PO4)2·4H2O", "space_group": "I4/m", "property": "magnetic ground state among collinear orders", "method": {"name": "r²SCAN+U (U = 1 eV on V)", "program": "dft", "known_error": "On oxides and halides with a U in our tests, it told rightly whether a magnet has a net moment or is an antiferromagnet in 158 of 184, missed measured ordered moments by 0.3 μB on average, and gave an order to 10 of 11 that really have none. Its competing phases and elements may have used any of our builds. Put on one zero, their energies agreed within 0.13 meV per atom in nine of ten, but about one magnetic run in fifty ended in another state."}, "notes": ["The moments are spins alone, and a site's is that within a sphere whose radius is about 0.4 of its atom's shortest bond.", "A label such as O1 counts that element's sites, in the structure's order.", "A U can give moments to a compound with one d electron that really has none, as it does the metal SrVO₃, and VO₂, whose ions really pair."], "caution": "Some of these results are doubtful; see the notes after them.", "structure": {"cell": {"a": 6.252, "c": 13.419}, "sites": [["Mg", "2a", 0, 0, 0], ["V", "4e", 0, 0, 0.2761], ["H", "16i", 0.1339, 0.3236, 0.4411], ["P", "4d", 0, 0.5, 0.25], ["O", "4e", 0, 0, 0.1567], ["O", "8h", 0.1833, 0.725, 0], ["O", "16i", 0.0165, 0.3026, 0.3181]], "relaxed_in": "r²SCAN+U (U = 1 eV on V)", "starting_structure": "a calculated one from the Alexandria database"}, "values": {"magnetic_order": "ferromagnetic", "kind_of_order_is_decided_in_this_method": false, "net_moment_μB_per_formula_unit": 2.0, "magnetisation_T": 0.089, "site_moments_μB": {"V": 0.71, "O1": -0.1}, "list_of_orders": [{"order": "spins opposed in half of the V–V pairs at 4.48 Å, all at 6.01 Å and all at 6.25 Å", "energy_meV_per_magnetic_atom": -0.5}, {"order": "spins opposed in half of the V–V pairs at 4.48 Å, none at 6.01 Å and all at 6.25 Å", "energy_meV_per_magnetic_atom": -0.4}, {"order": "spins opposed in half of the V–V pairs at 4.48 Å, all at 6.01 Å and half at 6.25 Å", "energy_meV_per_magnetic_atom": -0.1}, {"order": "spins opposed in half of the V–V pairs at 4.48 Å, none at 6.01 Å and half at 6.25 Å", "energy_meV_per_magnetic_atom": 0.0}, {"order": "parallel spins", "energy_meV_per_magnetic_atom": 0}, {"order": "spins opposed in all of the V–V pairs at 4.48 Å, all at 6.01 Å and none at 6.25 Å", "energy_meV_per_magnetic_atom": 0.7}]}, "ground_state": {"method": "r²SCAN+U", "program": "dft", "energy_above_hull_meV_per_atom": 0}, "notes_on_the_results": {"notes": ["By their coarse meshes of k-points, the list's energies can be several meV off.", "The magnetic order is undecided, since the lowest states are too close to rank with confidence. One of them has opposed spins and no net moment, and the values are for another.", "No state is clearly lower than this one, of those found from nine collinear starts. The list's distances and energies, per V, are from rougher runs with fewer k-points, on the structure relaxed from parallel spins. With the full k-points, and relaxed only where that promised a gain, the best other state lies 0.5 meV per V lower. That is so slight that parallel spins are shown by convention. The gap depends on the order: in r²SCAN+U and on the same k-points, another state, with opposed spins and no net moment, has a gap that is 0.24 eV wider. The list leaves out further states, from 0.0 up.", "The electrons with a U may settle in several states, and this is the lowest that a search found in this cell."]}}